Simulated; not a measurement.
{"formula": "BaSr2As4", "space_group": "Fdd2", "property": "dielectric response", "method": {"name": "r²SCAN perturbation theory for the field, and r²SCAN+rVV10 finite displacements for the vibrations, at 0 K", "program": "dft", "known_error": "In our tests against measurements, in r²SCAN, electronic permittivities of main-group and closed-shell compounds were typically 4% too high (65 crystals), and static ones under 20 were 4% off (85, mostly measured at room temperature)."}, "notes": ["In our tests on crystals that have gaps under 1.5 eV and no Pb or Bi, the electronic permittivity was up to 40% off.", "The indices and the reflectance, at normal incidence, hold well below the gap and above the vibrations, and the polarisability is by Clausius and Mossotti's relation. A single permittivity is a mean over directions, and the single index and the reflectance follow from the mean electronic permittivity. The principal indices are listed lowest first, and the birefringence is their spread.", "Tensors have x along a and y in the plane of a and b, and a Born tensor is that of the atom at its site's listed position, with a row for each direction of the field. An element's sites are numbered in the structure's order.", "The listed frequencies are harmonic, at Γ and transverse, with each degenerate set given once. Stability away from Γ wasn't calculated.", "The static permittivity is for a cell that keeps its shape, so it leaves out any part from a piezoelectric strain."], "caution": "Some of these results are doubtful; see the notes after them.", "structure": {"cell": {"a": 14.885, "b": 18.065, "c": 6.208}, "sites": [["Ba", "8a", 0, 0, 0], ["Sr", "16b", 0.0024, 0.166, 0.4804], ["As", "16b", 0.0819, 0.3278, 0.5015], ["As", "16b", 0.087, 0.4971, 1.0029]], "relaxed_in": "r²SCAN+rVV10", "starting_structure": "a calculated one, made by putting other elements into a structure from the Materials Project or the Crystallography Open Database and relaxing it with the learned potential PET-OMat"}, "values": {"static_permittivity": 15.9, "electronic_permittivity": 9.79, "ionic_permittivity": 6.1, "refractive_index": 3.13, "principal_refractive_indices": [2.843, 3.023, 3.486], "birefringence": 0.642, "reflectance_below_the_gap": 0.266, "electronic_polarisability_Å3_per_formula_unit": 37.1, "static_permittivity_tensor": [[19.4, 0, 0], [0, 14.9, 0], [0, 0, 13.3]], "electronic_permittivity_tensor": [[12.2, 0, 0], [0, 9.14, 0], [0, 0, 8.09]], "born_charges_e": [{"site": "Ba", "mean": 2.37, "tensor": [[1.75, -1.32, 0], [-0.4, 2.58, 0], [0, 0, 2.79]]}, {"site": "Sr", "mean": 2.36, "tensor": [[2.48, 0.15, 0.53], [-0.28, 2.51, 0.22], [0.29, 0.38, 2.08]]}, {"site": "As1", "mean": -2.57, "tensor": [[-2.84, 0.71, -0.82], [0.36, -2.73, 0.41], [-0.11, 0.16, -2.14]]}, {"site": "As2", "mean": -0.97, "tensor": [[-0.51, 0.72, -0.66], [0.25, -1.07, -0.58], [-0.46, -0.55, -1.33]]}], "infrared_active_frequencies_cm-1": [56, 68, 71, 73, 81, 85, 86, 92, 92, 98, 99, 100, 101, 117, 118, 122, 126, 128, 136, 139, 141, 148, 148, 150, 153, 172, 234, 239, 239], "permittivity_that_each_adds": [0.13, 0.01, 0.37, 0.02, 0.27, 0.0, 0.29, 0.27, 0.03, 0.03, 0.04, 0.19, 0.33, 0.15, 0.74, 0.17, 0.07, 0.8, 0.0, 0.69, 0.0, 0.37, 0.01, 0.22, 0.66, 0.0, 0.07, 0.02, 0.12], "other_optical_frequencies_cm-1": [58, 74, 96, 117, 121, 133, 141, 157, 169, 236], "highest_polar_longitudinal_frequency_cm-1": 243}, "ground_state": {"method": "r²SCAN+rVV10", "program": "dft", "energy_above_hull_meV_per_atom": 12, "magnetic_order": "none"}, "notes_on_the_results": {"notes": ["The least direct gap is only 0.97 eV in r²SCAN+rVV10, whose gaps are usually too narrow, so the electronic permittivity and the figures that grow with it may be too large. In our tests r²SCAN's ε∞ was 7% above measurement in GaAs, but 29% in Cu₂O, whose band edge has d states.", "Of the 6.10 that the ions add to the mean permittivity, 0.80 comes from the vibration at 128 cm⁻¹ (kinetic energy 57% Sr and 37% As), 0.74 from that at 118 cm⁻¹ (60% As and 38% Sr) and 0.69 from that at 139 cm⁻¹ (66% As and 29% Sr). The lowest vibration that adds 0.1 or more is at 56 cm⁻¹ (57% As and 34% Ba), and adds 0.13. The polar vibrations' mean frequency, weighted by what each adds and taken over inverse squares, is 108 cm⁻¹.", "The lowest optical vibration's kinetic energy is 57% As and 34% Ba, and the highest one's 97% As.", "The remaining notes are on the crystal's structure and ground state.", "At its size, the gap in r²SCAN+rVV10 is typically 20 to 40% too narrow, by our tests, and can be under half the real one."]}, "run_times": {"this_property": ["r²SCAN+rVV10 finite-difference Γ-point phonons with their ground state (14 atoms, 75 k-points): 1.8 min on 16 vCPUs (AMD EPYC).", "r²SCAN DFPT permittivity and Born charges with their ground state (14 atoms, 75 k-points, further k-points of its own for the field's response): 56 s on 16 vCPUs (AMD EPYC).", "Together these used 43 vCPU-minutes."]}}